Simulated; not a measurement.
{"formula": "HoPtF7", "space_group": "P2_1/c", "property": "Bader charges", "method": {"name": "r²SCAN, with Bader's analysis of the density", "program": "our DFT code", "known_error": "In our tests on ten compounds of lanthanides with 4f in the core, our DFT code's charge on the lanthanide was 0.03 to 0.08 e higher than VASP's, and no other element's differed by more."}, "notes": ["Sites are numbered by element in the order of the structure's list, and are given only where an element's atoms differ by 0.05 e or more.", "A Bader charge is not an oxidation state: in a salt it's usually smaller, and in an alloy it also counts how the atoms share the space.", "Our own script averages the atoms' charges, and gives any maximum of the density on a bond between two like atoms of a non-metal or metalloid to those atoms.", "The values leave out spin–orbit coupling.", "The remaining notes are on the crystal's structure and ground state.", "Ho is calculated as trivalent, with its 4f electrons held in the core, so their moment and levels are left out. Its PAW file is pslibrary's, regenerated with an added f projector that was set by agreement with VASP.", "The gap in r²SCAN is usually too narrow, but the 4f levels that are left out, above all Pr's and Tb's, can really lie inside a wide gap, and make the real one narrower still.", "With spin–orbit coupling a gap in r²SCAN is usually too narrow, so it needn't be nearer the real one than the gap without.", "The ground state's values with spin–orbit coupling are our DFT code's without it, plus the changes that VASP finds in r²SCAN, since our DFT code can't add it with our PAW files that hold 4f electrons in the core."], "caution": "The crystal's structure or ground state is in some doubt; see the notes after the results.", "values": {"mean_charges_e": {"Ho": 2.43, "Pt": 2.11, "F": -0.65}, "charges_of_unlike_sites_e": {"F1": -0.62, "F2": -0.78, "F3": -0.63, "F4": -0.63, "F5": -0.62, "F6": -0.62, "F7": -0.63}, "mean_basin_volumes_Å3": {"Ho": 12.2, "Pt": 12.1, "F": 13.7}}, "structure": {"cell": {"a": 8.734, "b": 5.421, "c": 11.801, "beta": 117.66}, "sites": [["Ho", "4e", 0.1863, 0.239, 0.2641], ["Pt", "4e", 0.2716, 0.742, 0.0424], ["F", "4e", 0.0218, 0.746, 0.949], ["F", "4e", 0.0337, 0.5933, 0.7316], ["F", "4e", 0.2551, 0.5537, 0.1759], ["F", "4e", 0.2749, 0.0629, 0.4572], ["F", "4e", 0.276, 0.0385, 0.1354], ["F", "4e", 0.294, 0.5634, 0.4132], ["F", "4e", 0.4787, 0.2257, 0.3601]], "relaxed_in": "r²SCAN", "starting_structure": "a calculated one from the Materials Project"}, "ground_state": {"method": "r²SCAN", "program": "our DFT code", "energy_above_hull_meV_per_atom": 0, "magnetic_order_without_4f_moments": "none"}, "notes_on_the_results": {"notes": ["The basins leave out 3% of the cell, where the density is under 0.001 electrons per bohr³.", "The remaining notes are on the crystal's structure and ground state.", "The ground state's band edges weren't searched for again with spin–orbit coupling, so its gap with that may be too wide."]}, "run_times": {"this_property": ["Our DFT code, r²SCAN single point with Bader charges (36 atoms, 96 k-points): 32 s on 16 vCPUs (AMD EPYC)."]}}